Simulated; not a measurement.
{"material": "amorphous SiO₂/largely crystalline HfO₂ with an oxide layer of 50% Ca and 50% Ta", "family": "dipole layers between amorphous silica and largely crystalline hafnia", "design": {"dopant": "Ta", "codopant": "Ca", "share": 50}, "added_cations_1e14_per_cm2": {"Ca": 3.63, "Ta": 3.63}, "method": "Learned potentials made this structure. NEP89 quenched the two films, and PET-MAD relaxed them, and then, with every mass set to 25 u, melted the middle of the stack at 5000 K, held it at 3200 K for 4.5 ps, cooled it to 1400 K in 9 ps and then to 100 K, and relaxed it. r²SCAN at 500 eV (PAW, Γ point, dipole correction) then relaxed it for up to 12 steps, towards 0.12 eV/Å. Atoms tagged 0 stayed where the potentials put them, and those tagged 2 moved as one body. The undoped stacks' and crystalline oxides' values were calculated beforehand in the DFT code, with the same PAW files. A threshold shift is the vacuum step of a blank, which is the same stack with a layer of HfO₂, less this stack's.", "check_against_measurements": "This method missed its check: for six elements, differences between mean shifts were 0.32 V off, where 0.25 was allowed and predicting no change gives 0.44. That supports a large change's direction, and not its size. The other quantities are unchecked. No measured shift was compared for Ca.", "limits": "There is no silicon channel, gate metal or fixed charge, and the layer was put at the interface by hand. The potentials have no explicit long-range electrostatics. PET-MAD's energies favour large dipoles more than r²SCAN's do, so it probably exaggerates differences between layers. The slab's free faces can set its gap. The melt's height is fixed by an assumed volume for each oxide, which the added thickness mostly repeats.", "note": "This is one small glass. Its step scatters from glass to glass by 0.6 to 1.2 V, depending on the layer, so only the mean of many is a prediction. A state's shares are as the DFT code divides it among the atoms, and another division would give other shares.", "zero_of_the_shifts": "The blank only adds HfO₂ to HfO₂, which should shift nothing, yet its vacuum step lies 0.26 ± 0.05 V from that of the stack with no layer, for an unknown cause. So the zero of these shifts is unsure by about that much, and those from the blank were mostly more negative than the measured ones.", "threshold_shift_of_all_cells_V": {"mean": -0.554, "standard_error": 0.076, "cells": 128, "mean_from_the_stack_with_no_layer": -0.289}, "r2SCAN": {"vacuum_step_hafnia_less_silica_eV": -0.882, "slab_gap_eV": 4.052, "highest_filled_state_shares": {"O": 0.95, "Si": 0.0, "Hf": 0.05, "Ta": 0.0, "Ca": 0.0}, "lowest_empty_state_shares": {"O": 0.36, "Si": 0.01, "Hf": 0.05, "Ta": 0.56, "Ca": 0.02}, "threshold_shift_V": -0.145, "largest_force_left_eV_per_angstrom": 0.086, "dopants": {"Ca": {"effective_coordination_number": 5.59, "oxygen_bond_angstrom": 2.404, "share_of_its_oxygens_on_Si": 0.43, "share_of_its_oxygens_on_Hf": 0.61}, "Ta": {"effective_coordination_number": 4.76, "oxygen_bond_angstrom": 1.926, "share_of_its_oxygens_on_Si": 0.26, "share_of_its_oxygens_on_Hf": 0.63}}, "Si_O_Si_bridges": 42, "oxygens_on_one_Si": 12, "O_O_bonds": 0}, "structure_from_the_learned_potentials": {"cell_angstrom": [10.5, 10.5, 29.0], "elements": "O Si O Si O O O O O O Si O Si O O O O Si O Si O O O Si O O Si O O O O Si Si Si O O Si O Si O O O O O O O Si Si Si O Si O Si Si O Si O O O O Si O Si Si O O O O O O Si O O Hf O O O O O O O Hf O O Hf O O Hf Hf Hf Hf O O O O O Hf O O O O O Hf O Hf Hf Hf O Hf O Hf Hf O O O Hf O Hf Hf O O O O Hf O O O O O O Hf O O Hf O O Hf O O Hf Hf O O O O O O Ta O O O O Ta Ca O O Ta Ta O Ca O Ca O Ca O O", "tags": "1000110001011011010110111001100111110001110011100010011110000100000001001121121222111222111222112121122121211221121121122122122221122211211222111111111111111111111111", "positions_angstrom": [[1.447, 3.667, 9.667], [8.499, 0.38, 6.33], [6.005, 5.307, 7.922], [9.253, 5.872, 6.865], [10.362, 6.18, 15.832], [6.895, 3.504, 9.84], [2.183, 1.842, 8.111], [8.112, 10.235, 7.773], [0.698, 2.908, 6.19], [6.382, 8.996, 9.292], [9.8, 2.844, 7.037], [0.074, 7.021, 10.247], [1.035, 2.162, 9.185], [5.594, 0.103, 7.304], [3.16, 3.402, 11.645], [4.914, 6.703, 15.05], [1.512, 9.627, 7.779], [6.708, 8.519, 10.826], [10.091, 1.973, 8.374], [9.18, 7.619, 9.628], [4.2, 4.114, 9.384], [7.318, 10.379, 5.318], [8.459, 1.431, 10.77], [2.855, 4.242, 10.284], [7.548, 9.702, 11.639], [7.854, 5.862, 6.032], [1.434, 7.113, 6.016], [10.115, 10.443, 12.055], [2.503, 8.228, 9.782], [1.994, 0.681, 5.75], [9.397, 4.352, 7.404], [8.9, 10.345, 11.015], [0.982, 0.811, 11.987], [10.458, 4.67, 15.154], [1.711, 7.68, 12.231], [5.386, 8.471, 11.732], [5.011, 2.874, 6.115], [5.503, 6.865, 5.815], [4.252, 7.87, 5.822], [7.831, 7.319, 10.53], [2.929, 8.557, 14.296], [1.158, 1.141, 10.414], [9.069, 6.907, 8.128], [4.816, 9.271, 5.107], [9.351, 9.275, 9.83], [2.47, 5.789, 10.671], [9.023, 6.906, 16.463], [2.5, 8.381, 8.171], [2.096, 2.129, 6.506], [8.59, 2.023, 6.308], [1.616, 7.166, 10.68], [5.71, 4.23, 5.534], [5.738, 3.947, 8.798], [1.664, 8.895, 13.339], [9.196, 3.838, 15.733], [6.948, 2.052, 10.6], [0.227, 4.693, 13.553], [1.685, 7.072, 7.635], [0.053, 6.23, 5.897], [9.991, 10.393, 6.024], [1.025, 9.971, 6.249], [9.175, 8.514, 16.412], [6.66, 10.376, 8.485], [6.28, 5.552, 6.321], [3.852, 8.416, 7.289], [5.303, 1.534, 5.233], [3.381, 3.003, 6.081], [5.571, 2.79, 7.66], [1.128, 8.597, 5.421], [1.018, 2.052, 12.949], [5.718, 0.02, 5.68], [2.946, 6.941, 5.33], [6.268, 4.43, 14.021], [8.306, 2.406, 16.752], [6.511, 9.165, 22.074], [10.108, 8.234, 19.672], [1.442, 8.622, 16.703], [6.508, 3.918, 22.075], [6.3, 10.413, 18.198], [8.261, 3.592, 23.886], [8.261, 8.844, 23.886], [4.759, 5.033, 22.368], [6.275, 0.991, 9.59], [1.372, 10.338, 20.262], [10.242, 1.207, 19.638], [10.01, 9.166, 22.07], [1.267, 1.15, 23.833], [8.259, 10.281, 22.36], [1.984, 3.652, 13.618], [2.996, 1.247, 19.677], [10.085, 6.294, 19.678], [10.013, 1.192, 21.879], [4.761, 1.15, 23.833], [3.007, 3.92, 22.076], [9.326, 2.404, 18.422], [3.999, 2.022, 17.333], [4.761, 10.28, 22.361], [4.757, 10.462, 20.259], [1.258, 3.59, 23.893], [6.149, 5.401, 17.696], [6.441, 7.94, 19.283], [6.51, 6.443, 21.884], [3.009, 7.696, 23.465], [1.177, 5.16, 20.331], [3.009, 2.443, 23.46], [4.81, 3.787, 18.216], [10.01, 2.446, 23.461], [3.263, 5.043, 18.043], [3.158, 9.679, 16.087], [1.255, 8.843, 23.887], [1.26, 5.031, 22.368], [1.367, 8.832, 18.766], [9.176, 0.815, 15.916], [3.012, 1.196, 21.873], [8.26, 0.339, 20.138], [2.859, 6.043, 19.697], [4.756, 3.59, 23.889], [6.662, 6.051, 19.545], [4.836, 9.042, 18.712], [10.013, 3.915, 22.074], [8.253, 1.153, 23.83], [1.272, 6.746, 18.467], [1.266, 6.403, 23.837], [1.259, 10.282, 22.36], [8.343, 5.276, 20.253], [3.014, 6.446, 21.881], [3.008, 9.171, 22.078], [10.009, 6.442, 21.883], [8.262, 6.402, 23.839], [3.217, 8.002, 19.556], [6.409, 1.258, 19.657], [6.508, 1.193, 21.874], [4.761, 8.84, 23.886], [6.511, 7.694, 23.465], [3.017, 10.259, 18.194], [6.715, 2.737, 18.271], [10.01, 7.698, 23.462], [4.859, 5.247, 20.105], [10.464, 10.326, 18.048], [6.508, 2.445, 23.458], [8.262, 5.032, 22.366], [4.76, 6.4, 23.843], [2.158, 10.245, 12.478], [4.834, 4.011, 16.114], [5.301, 5.316, 11.608], [4.263, 8.3, 16.985], [1.476, 4.15, 15.573], [0.032, 10.016, 15.969], [4.587, 0.191, 15.058], [7.734, 6.428, 15.617], [8.774, 6.515, 18.034], [0.332, 9.106, 14.212], [4.982, 3.938, 12.671], [4.169, 6.984, 12.851], [1.402, 2.324, 19.537], [3.514, 4.973, 13.569], [4.8, 2.042, 15.626], [6.065, 5.489, 15.609], [5.97, 2.218, 11.916], [2.367, 6.3, 16.366], [1.594, 0.502, 15.698], [4.708, 0.117, 12.729], [6.625, 2.035, 15.604], [8.294, 9.152, 18.504], [4.614, 2.497, 19.816], [3.915, 2.473, 13.962]]}, "structure_after_r2SCAN": {"cell_angstrom": [10.5, 10.5, 29.0], "elements": "O Si O Si O O O O O O Si O Si O O O O Si O Si O O O Si O O Si O O O O Si Si Si O O Si O Si O O O O O O O Si Si Si O Si O Si Si O Si O O O O Si O Si Si O O O O O O Si O O Hf O O O O O O O Hf O O Hf O O Hf Hf Hf Hf O O O O O Hf O O O O O Hf O Hf Hf Hf O Hf O Hf Hf O O O Hf O Hf Hf O O O O Hf O O O O O O Hf O O Hf O O Hf O O Hf Hf O O O O O O Ta O O O O Ta Ca O O Ta Ta O Ca O Ca O Ca O O", "tags": "1000110001011011010110111001100111110001110011100010011110000100000001001121121222111222111222112121122121211221121121122122122221122211211222111111111111111111111111", "positions_angstrom": [[1.495, 3.539, 9.805], [8.499, 0.38, 6.33], [6.005, 5.307, 7.922], [9.253, 5.872, 6.865], [11.033, 5.716, 15.97], [6.97, 3.475, 9.758], [2.183, 1.842, 8.111], [8.112, 10.235, 7.773], [0.698, 2.908, 6.19], [6.426, 8.975, 9.277], [9.8, 2.844, 7.037], [0.185, 6.98, 10.274], [1.037, 2.095, 9.206], [5.594, 0.103, 7.304], [3.353, 3.325, 11.7], [5.414, 6.283, 15.213], [1.512, 9.627, 7.779], [6.814, 8.448, 10.778], [10.091, 1.973, 8.374], [9.295, 7.578, 9.632], [4.238, 4.05, 9.412], [7.318, 10.379, 5.318], [8.587, 1.366, 10.68], [2.926, 4.128, 10.353], [7.617, 9.667, 11.584], [7.854, 5.862, 6.032], [1.434, 7.113, 6.016], [10.185, 10.332, 12.086], [2.557, 8.186, 9.772], [1.994, 0.681, 5.75], [9.397, 4.352, 7.404], [9.0, 10.287, 10.996], [1.115, 0.584, 11.939], [11.018, 4.222, 15.281], [1.993, 7.453, 12.252], [5.527, 8.306, 11.707], [5.011, 2.874, 6.115], [5.503, 6.865, 5.815], [4.252, 7.87, 5.822], [7.944, 7.271, 10.516], [3.508, 8.556, 14.068], [1.156, 1.004, 10.374], [9.069, 6.907, 8.128], [4.816, 9.271, 5.107], [9.453, 9.229, 9.805], [2.572, 5.689, 10.592], [9.702, 6.47, 16.561], [2.5, 8.381, 8.171], [2.096, 2.129, 6.506], [8.59, 2.023, 6.308], [1.755, 7.069, 10.68], [5.71, 4.23, 5.534], [5.738, 3.947, 8.798], [2.103, 8.724, 13.271], [9.739, 3.448, 15.879], [7.095, 2.032, 10.526], [0.742, 4.326, 13.686], [1.685, 7.072, 7.635], [0.053, 6.23, 5.897], [9.991, 10.393, 6.024], [1.025, 9.971, 6.249], [9.978, 8.055, 16.553], [6.66, 10.376, 8.485], [6.28, 5.552, 6.321], [3.852, 8.416, 7.289], [5.303, 1.534, 5.233], [3.381, 3.003, 6.081], [5.571, 2.79, 7.66], [1.128, 8.597, 5.421], [1.344, 1.735, 12.988], [5.718, 0.02, 5.68], [2.946, 6.941, 5.33], [6.781, 4.21, 13.942], [9.002, 1.917, 16.857], [7.436, 8.594, 22.11], [11.008, 7.676, 19.71], [2.342, 8.151, 16.659], [7.434, 3.348, 22.111], [7.274, 9.975, 18.257], [9.187, 3.022, 23.922], [9.186, 8.273, 23.922], [5.684, 4.462, 22.404], [6.312, 0.981, 9.592], [2.267, 9.753, 20.299], [11.11, 0.674, 19.691], [10.935, 8.596, 22.106], [2.193, 0.579, 23.869], [9.185, 9.71, 22.396], [2.445, 3.231, 13.666], [3.848, 0.681, 19.766], [10.975, 5.747, 19.73], [10.938, 0.621, 21.915], [5.687, 0.579, 23.869], [3.932, 3.349, 22.112], [10.107, 1.816, 18.496], [4.885, 1.486, 17.228], [5.686, 9.709, 22.397], [5.678, 9.935, 20.282], [2.183, 3.019, 23.929], [6.919, 4.908, 17.686], [7.252, 7.406, 19.286], [7.435, 5.872, 21.92], [3.935, 7.125, 23.501], [2.091, 4.644, 20.366], [3.935, 1.872, 23.496], [5.642, 3.253, 18.224], [10.936, 1.875, 23.497], [4.045, 4.44, 18.112], [3.94, 9.356, 16.074], [2.181, 8.272, 23.923], [2.185, 4.46, 22.404], [2.249, 8.29, 18.741], [9.892, 0.344, 16.028], [3.938, 0.626, 21.909], [9.16, -0.218, 20.23], [3.773, 5.524, 19.727], [5.681, 3.02, 23.925], [7.573, 5.526, 19.521], [5.752, 8.609, 18.653], [10.938, 3.344, 22.11], [9.178, 0.582, 23.866], [2.137, 6.212, 18.479], [2.191, 5.832, 23.873], [2.184, 9.712, 22.396], [9.239, 4.72, 20.286], [3.94, 5.875, 21.917], [3.934, 8.6, 22.114], [10.935, 5.871, 21.919], [9.187, 5.831, 23.875], [4.153, 7.457, 19.41], [7.303, 0.76, 19.737], [7.434, 0.622, 21.91], [5.686, 8.269, 23.922], [7.436, 7.123, 23.501], [3.85, 9.779, 18.218], [7.544, 2.291, 18.36], [10.936, 7.128, 23.498], [5.762, 4.691, 20.103], [11.313, 9.795, 18.126], [7.433, 1.874, 23.494], [9.187, 4.461, 22.402], [5.686, 5.829, 23.879], [2.332, 10.009, 12.257], [5.538, 3.618, 16.111], [5.552, 5.182, 11.644], [5.37, 8.218, 16.803], [1.992, 3.589, 15.676], [0.773, 9.608, 16.076], [5.258, -0.102, 14.892], [8.393, 6.088, 15.685], [9.482, 6.036, 18.135], [0.856, 8.867, 14.252], [5.347, 3.801, 12.739], [4.534, 6.776, 12.966], [2.271, 1.771, 19.603], [3.901, 4.716, 13.742], [5.549, 1.694, 15.508], [6.708, 5.144, 15.634], [6.218, 2.157, 11.893], [3.082, 5.56, 16.392], [2.308, 0.132, 15.807], [4.938, -0.108, 12.657], [7.377, 1.671, 15.574], [9.163, 8.625, 18.644], [5.45, 1.94, 19.794], [4.416, 2.187, 13.932]]}, "run_times": ["melt and quench of 2 cells with the learned potential PET-MAD, 64 runs (166 atoms): 2,098 to 5,606 s each on 4 vCPUs (AMD EPYC, Intel Xeon).", "r²SCAN relaxation, 128 runs (166 atoms): 123 to 838 s each on 16 vCPUs (AMD EPYC, Intel Xeon).", "HSE06 single point, 4 runs (166 atoms): 647 to 908 s each on 16 vCPUs (AMD EPYC, Intel Xeon)."]}